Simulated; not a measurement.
{"material": "amorphous SiO₂/largely crystalline HfO₂ with an oxide layer of 75% Na and 25% Dy", "family": "dipole layers between amorphous silica and largely crystalline hafnia", "design": {"dopant": "Na", "codopant": "Dy", "share": 25}, "added_cations_1e14_per_cm2": {"Dy": 1.81, "Na": 5.44}, "method": "Learned potentials made this structure. NEP89 quenched the two films, and PET-MAD relaxed them, and then, with every mass set to 25 u, melted the middle of the stack at 5000 K, held it at 3200 K for 4.5 ps, cooled it to 1400 K in 9 ps and then to 100 K, and relaxed it. r²SCAN in our DFT code at 500 eV (PAW, Γ point, dipole correction) then relaxed it for up to 12 steps, towards 0.12 eV/Å. Atoms tagged 0 stayed where the potentials put them, and those tagged 2 moved as one body. The undoped stacks' and crystalline oxides' values were calculated beforehand in our DFT code, with the same PAW files. A threshold shift is the vacuum step of a blank, which is the same stack with a layer of HfO₂, less this stack's. The learned potential is poor for open 4f shells, so it melted Y in place of Dy, and only the DFT relaxation tells the two apart. There Dy is trivalent, with its 4f electrons held in the core, so their levels are left out of the gap.", "check_against_measurements": "This method missed its check: for six elements, differences between mean shifts were 0.32 V off, where 0.25 was allowed and predicting no change gives 0.44. That supports a large change's direction, and not its size. The other quantities are unchecked. Measured with Dy alone, in other stacks: about −0.25 V from a 1 nm cap, of which an unknown share reached the interface (Van Elshocht et al., Journal of Vacuum Science and Technology B 27, 209, 2009). No measured shift was compared for Na.", "limits": "There is no silicon channel, gate metal or fixed charge, and the layer was put at the interface by hand. The potentials have no explicit long-range electrostatics. PET-MAD's energies favour large dipoles more than r²SCAN's do, so it probably exaggerates differences between layers. The slab's free faces can set its gap. The melt's height is fixed by an assumed volume for each oxide, which the added thickness mostly repeats.", "note": "This is one small glass. Its step scatters from glass to glass by 0.6 to 1.2 V, depending on the layer, so only the mean of many is a prediction. A state's shares are as our DFT code divides it among the atoms, and another division would give other shares.", "caution": "Some of these results are doubtful; see the notes after them.", "zero_of_the_shifts": "The blank only adds HfO₂ to HfO₂, which should shift nothing, yet its vacuum step lies 0.26 ± 0.05 V from that of the stack with no layer, for an unknown cause. So the zero of these shifts is unsure by about that much, and those from the blank were mostly more negative than the measured ones.", "threshold_shift_of_all_cells_V": {"mean": -1.34, "standard_error": 0.082, "cells": 127, "mean_from_the_stack_with_no_layer": -1.087}, "r2SCAN": {"vacuum_step_hafnia_less_silica_eV": 1.71, "slab_gap_eV": 3.57, "highest_filled_state_shares": {"Si": 0.0, "O": 0.95, "Hf": 0.05, "Dy": 0.0, "Na": 0.0}, "lowest_empty_state_shares": {"Si": 0.28, "O": 0.66, "Hf": 0.01, "Dy": 0.0, "Na": 0.04}, "threshold_shift_V": -2.107, "largest_force_left_eV_per_angstrom": 0.088, "dopants": {"Dy": {"effective_coordination_number": 4.64, "oxygen_bond_angstrom": 2.204, "share_of_its_oxygens_on_Si": 0.3, "share_of_its_oxygens_on_Hf": 0.8}, "Na": {"effective_coordination_number": 4.03, "oxygen_bond_angstrom": 2.336, "share_of_its_oxygens_on_Si": 0.68, "share_of_its_oxygens_on_Hf": 0.5}}, "Si_O_Si_bridges": 41, "oxygens_on_one_Si": 14, "O_O_bonds": 0}, "structure_from_the_learned_potentials": {"cell_angstrom": [10.5, 10.5, 29.0], "elements": "Si O O Si Si Si Si O O Si Si O Si O O O O O O Si O O Si O O O O Si O Si O Si O O O O O O Si O O O Si O Si O Si Si O Si O Si Si O O Si O O O O O O O Si O Si O O O O O O O O O O Hf O O O O O O Hf Hf O Hf Hf Hf Hf O Hf O O Hf Hf Hf O O O O O O Hf Hf O O O O O O O Hf O O Hf O O O O O Hf O Hf O O O O O O O Hf O Hf O Hf Hf O O O Hf O Hf Hf Dy Na Na O Na O Na O Na O O O Dy Na", "tags": "11100111110010101000110110011010100010101011100001110010100110110111010111121121121111111211121121112122112111212211122121112212122112112111221111111111111111", "positions_angstrom": [[8.364, 0.059, 13.064], [5.702, 2.671, 9.687], [5.202, 8.142, 13.651], [3.596, 3.694, 6.448], [5.059, 10.08, 8.267], [7.765, 3.034, 12.407], [6.744, 7.712, 13.458], [9.562, 10.163, 12.054], [9.145, 0.618, 14.349], [1.828, 7.416, 11.327], [6.963, 6.134, 8.035], [6.933, 4.547, 8.325], [9.894, 9.383, 10.699], [4.485, 0.013, 5.057], [9.456, 4.065, 16.7], [4.47, 0.942, 7.571], [9.501, 1.037, 16.748], [0.477, 1.61, 7.714], [4.698, 9.013, 7.12], [1.615, 8.083, 6.906], [7.353, 6.334, 18.523], [10.168, 5.698, 9.219], [4.222, 6.594, 6.4], [2.878, 3.839, 13.188], [0.945, 4.086, 11.361], [10.227, 4.294, 7.057], [6.672, 10.283, 8.434], [4.409, 9.316, 11.076], [9.056, 3.327, 13.313], [5.058, 1.201, 6.054], [7.928, 3.396, 10.778], [3.952, 9.093, 5.656], [10.04, 10.48, 9.537], [4.401, 7.62, 5.12], [2.312, 8.982, 5.697], [0.42, 6.954, 6.834], [7.174, 6.577, 14.553], [8.428, 6.353, 7.332], [4.41, 3.733, 9.593], [5.656, 6.439, 7.143], [0.763, 8.522, 10.818], [4.059, 3.789, 7.995], [2.845, 0.616, 13.113], [4.764, 5.146, 10.167], [7.197, 3.232, 9.312], [4.502, 2.638, 5.603], [7.608, 0.792, 7.535], [0.862, 3.185, 7.532], [8.03, 2.126, 8.406], [7.145, 7.868, 10.661], [6.414, 3.789, 12.985], [2.232, 3.181, 11.87], [9.959, 5.845, 7.573], [2.048, 3.235, 6.431], [8.616, 8.438, 10.386], [10.395, 0.1, 7.968], [6.72, 7.09, 9.321], [1.39, 3.783, 8.958], [3.802, 5.15, 5.799], [4.141, 9.75, 9.537], [2.005, 9.907, 13.778], [8.996, 0.065, 7.106], [7.458, 1.328, 12.476], [8.959, 1.01, 18.294], [0.916, 9.347, 7.707], [0.921, 4.941, 9.974], [3.358, 3.016, 10.662], [3.674, 1.391, 14.234], [6.688, 1.162, 6.219], [1.931, 6.221, 10.211], [2.917, 7.122, 7.315], [1.65, 6.898, 12.803], [4.034, 7.355, 20.674], [1.536, 3.698, 19.387], [9.571, 2.38, 18.996], [6.95, 0.346, 23.943], [6.157, 4.523, 15.029], [1.504, 0.882, 19.901], [8.88, 6.122, 22.303], [0.126, 8.591, 15.321], [2.599, 7.694, 16.136], [10.144, 4.082, 21.562], [7.299, 2.794, 15.306], [8.291, 8.151, 18.417], [3.459, 6.059, 16.91], [4.668, 3.359, 15.751], [6.03, 10.323, 19.038], [8.041, 4.463, 18.344], [0.36, 2.426, 20.605], [5.478, 5.923, 22.812], [1.89, 4.771, 15.975], [5.775, 2.511, 21.102], [4.466, 5.896, 15.111], [3.79, 9.514, 22.771], [5.384, 6.69, 19.469], [0.006, 6.014, 20.971], [7.816, 7.701, 21.597], [4.122, 10.35, 19.933], [9.317, 7.664, 20.172], [4.671, 7.392, 17.761], [6.862, 4.924, 23.786], [1.898, 1.602, 12.214], [0.582, 7.623, 22.067], [5.71, 9.965, 22.752], [0.483, 10.446, 15.239], [1.651, 6.232, 18.022], [7.624, 2.789, 21.853], [4.136, 4.966, 18.716], [6.474, 4.538, 16.996], [6.654, 8.444, 19.938], [2.202, 2.586, 21.688], [1.116, 8.669, 19.244], [2.954, 0.657, 21.515], [6.276, 7.993, 22.923], [9.285, 10.06, 19.015], [0.978, 8.14, 17.358], [6.527, 6.072, 21.1], [6.595, 0.378, 21.135], [4.836, 4.209, 21.789], [6.903, 9.251, 17.504], [3.723, 6.654, 23.315], [3.06, 4.14, 20.67], [4.984, 1.05, 17.642], [9.227, 2.584, 15.242], [8.758, 9.38, 22.214], [10.102, 0.914, 21.658], [0.878, 2.112, 15.041], [9.115, 2.51, 23.892], [9.818, 5.183, 19.094], [2.051, 5.748, 21.28], [4.67, 1.4, 22.339], [0.763, 4.48, 17.739], [9.629, 7.374, 17.253], [8.392, 1.038, 22.773], [5.991, 8.992, 10.996], [0.001, 9.419, 20.82], [8.516, 4.165, 22.988], [7.377, 1.215, 18.498], [1.545, 10.142, 16.871], [4.187, 2.523, 19.757], [2.673, 7.781, 22.07], [1.669, 9.712, 21.819], [4.966, 3.128, 17.881], [2.667, 3.066, 15.196], [2.826, 0.675, 18.253], [5.725, 1.103, 15.457], [5.181, 2.0, 11.988], [7.087, 6.98, 12.01], [4.054, 6.93, 9.293], [4.018, 10.496, 12.087], [9.484, 6.723, 15.01], [6.545, 3.524, 19.329], [5.968, 7.84, 16.097], [3.396, 8.053, 11.308], [2.805, 2.654, 17.252], [7.564, 9.18, 13.471], [3.091, 7.794, 14.112], [4.662, 5.253, 12.33]]}, "structure_after_r2SCAN": {"cell_angstrom": [10.5, 10.5, 29.0], "elements": "Si O O Si Si Si Si O O Si Si O Si O O O O O O Si O O Si O O O O Si O Si O Si O O O O O O Si O O O Si O Si O Si Si O Si O Si Si O O Si O O O O O O O Si O Si O O O O O O O O O O Hf O O O O O O Hf Hf O Hf Hf Hf Hf O Hf O O Hf Hf Hf O O O O O O Hf Hf O O O O O O O Hf O O Hf O O O O O Hf O Hf O O O O O O O Hf O Hf O Hf Hf O O O Hf O Hf Hf Dy Na Na O Na O Na O Na O O O Dy Na", "tags": "11100111110010101000110110011010100010101011100001110010100110110111010111121121121111111211121121112122112111212211122121112212122112112111221111111111111111", "positions_angstrom": [[8.475, 0.175, 13.075], [5.73, 2.706, 9.706], [5.259, 8.244, 13.539], [3.596, 3.694, 6.448], [5.059, 10.08, 8.267], [7.903, 3.134, 12.393], [6.818, 7.846, 13.424], [9.629, 10.208, 12.041], [9.297, 0.732, 14.331], [1.866, 7.463, 11.334], [6.963, 6.134, 8.035], [6.933, 4.547, 8.325], [9.942, 9.421, 10.696], [4.485, 0.013, 5.057], [9.684, 4.227, 16.643], [4.47, 0.942, 7.571], [9.714, 1.194, 16.707], [0.477, 1.61, 7.714], [4.698, 9.013, 7.12], [1.615, 8.083, 6.906], [7.611, 6.522, 18.473], [10.2, 5.715, 9.209], [4.222, 6.594, 6.4], [3.019, 3.983, 13.144], [1.002, 4.151, 11.367], [10.227, 4.294, 7.057], [6.672, 10.283, 8.434], [4.457, 9.36, 11.081], [9.232, 3.43, 13.236], [5.058, 1.201, 6.054], [8.007, 3.454, 10.74], [3.952, 9.093, 5.656], [10.073, 10.521, 9.534], [4.401, 7.62, 5.12], [2.312, 8.982, 5.697], [0.42, 6.954, 6.834], [7.292, 6.75, 14.534], [8.428, 6.353, 7.332], [4.446, 3.774, 9.591], [5.656, 6.439, 7.143], [0.808, 8.562, 10.789], [4.059, 3.789, 7.995], [2.996, 0.744, 13.106], [4.814, 5.202, 10.124], [7.224, 3.247, 9.32], [4.502, 2.638, 5.603], [7.608, 0.792, 7.535], [0.862, 3.185, 7.532], [8.03, 2.126, 8.406], [7.196, 7.931, 10.626], [6.571, 3.924, 12.957], [2.312, 3.282, 11.885], [9.959, 5.845, 7.573], [2.048, 3.235, 6.431], [8.668, 8.488, 10.334], [10.395, 0.1, 7.968], [6.762, 7.114, 9.306], [1.39, 3.783, 8.958], [3.802, 5.15, 5.799], [4.14, 9.72, 9.52], [2.204, 10.036, 13.807], [8.996, 0.065, 7.106], [7.575, 1.441, 12.478], [9.223, 1.195, 18.274], [0.916, 9.347, 7.707], [0.965, 4.972, 9.97], [3.383, 3.089, 10.636], [3.9, 1.554, 14.147], [6.688, 1.162, 6.219], [1.962, 6.271, 10.199], [2.917, 7.122, 7.315], [1.673, 6.973, 12.812], [4.318, 7.518, 20.646], [1.812, 3.892, 19.369], [9.899, 2.543, 18.942], [7.225, 0.533, 23.918], [6.331, 4.679, 15.008], [1.791, 1.072, 19.884], [9.155, 6.309, 22.278], [0.411, 8.705, 15.258], [2.887, 7.893, 16.176], [10.419, 4.269, 21.537], [7.519, 2.949, 15.251], [8.548, 8.343, 18.394], [3.712, 6.227, 16.914], [4.878, 3.501, 15.748], [6.306, 10.516, 19.044], [8.287, 4.665, 18.295], [0.642, 2.61, 20.595], [5.753, 6.109, 22.788], [2.106, 4.925, 15.945], [6.041, 2.719, 21.097], [4.63, 6.03, 15.072], [4.066, 9.7, 22.746], [5.666, 6.847, 19.454], [0.276, 6.203, 20.954], [8.092, 7.887, 21.572], [4.394, 10.52, 19.903], [9.582, 7.836, 20.142], [4.96, 7.527, 17.729], [7.138, 5.11, 23.762], [1.996, 1.71, 12.243], [0.858, 7.81, 22.042], [5.985, 10.152, 22.728], [0.649, 10.58, 15.265], [1.899, 6.376, 17.995], [7.899, 2.976, 21.828], [4.386, 5.13, 18.698], [6.73, 4.696, 16.938], [6.923, 8.624, 19.912], [2.477, 2.772, 21.663], [1.393, 8.82, 19.242], [3.23, 0.844, 21.49], [6.551, 8.18, 22.898], [9.556, 10.246, 18.987], [1.233, 8.288, 17.37], [6.815, 6.246, 21.065], [6.871, 0.565, 21.111], [5.111, 4.396, 21.765], [7.169, 9.459, 17.487], [3.999, 6.84, 23.29], [3.328, 4.334, 20.651], [5.243, 1.237, 17.627], [9.436, 2.739, 15.199], [9.034, 9.566, 22.189], [10.378, 1.101, 21.633], [1.089, 2.229, 14.98], [9.39, 2.696, 23.867], [10.065, 5.344, 19.058], [2.326, 5.935, 21.255], [4.946, 1.586, 22.314], [0.994, 4.626, 17.729], [9.877, 7.559, 17.228], [8.668, 1.225, 22.748], [6.039, 9.049, 10.929], [0.27, 9.602, 20.823], [8.792, 4.352, 22.963], [7.647, 1.428, 18.5], [1.727, 10.301, 16.88], [4.458, 2.691, 19.741], [2.949, 7.968, 22.046], [1.944, 9.899, 21.794], [5.236, 3.287, 17.88], [2.858, 3.216, 15.204], [3.079, 0.819, 18.231], [5.958, 1.262, 15.457], [5.272, 2.129, 12.113], [7.164, 7.077, 11.992], [4.071, 7.0, 9.311], [4.099, 10.602, 12.016], [9.642, 6.897, 15.025], [6.802, 3.741, 19.306], [6.177, 8.093, 16.081], [3.436, 8.099, 11.326], [2.981, 2.777, 17.218], [7.62, 9.322, 13.461], [3.147, 7.89, 14.112], [4.813, 5.385, 12.312]]}, "notes_on_the_results": {"known_limit": "Where our DFT code holds a lanthanide's 4f shell in the core, it uses pslibrary's PAW files with an added f projector. That projector was set by agreement with VASP, so a repeat in VASP isn't wholly independent. "}, "run_times": ["melt and quench of 2 cells with the learned potential PET-MAD, 64 runs (158 atoms): 2,603 to 5,170 s each on 4 vCPUs (AMD EPYC, Intel Xeon).", "r²SCAN relaxation in our DFT code, 127 runs (158 atoms): 119 to 779 s each on 16 vCPUs (AMD EPYC, Intel Xeon).", "HSE06 single point in our DFT code, 4 runs (158 atoms): 431 to 1,361 s each on 16 vCPUs (AMD EPYC, Intel Xeon)."]}